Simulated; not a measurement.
{"formula": "RbTl4Br2Cl3", "space_group": "Immm", "property": "relaxed structure and formation energy", "method": {"name": "r²SCAN+rVV10", "program": "our DFT code"}, "notes": ["A learned potential took the relaxation's first steps, and DFT finished it. No distortion of lower symmetry was looked for, except any that an order of spins or orbitals brings, so the crystal may be unstable against one.", "The values with spin–orbit coupling rest on a further run, with no atom moved. All the others leave it out. In our tests on six compounds, our DFT code and VASP differed by 0.01 eV per atom on average in the coupling's effect on the formation energy.", "The hull is built from a list of measured and predicted phases of these elements, in the same method. Most of those were relaxed by a learned potential and then loosely by DFT, which in a few left the potential's cell as it was.", "Without spin–orbit coupling, which lowers free atoms of Tl, Pb, Bi and Po, the cohesive energy is too high.", "A label such as Tl1 counts that element's sites, in the structure's order.", "The formation energy is relative to bcc Rb, hcp Tl, solid Br₂ and Cl₂ molecules.", "Our list of phases has no other structure of this formula, so none was compared.", "Without spin–orbit coupling, the gap in r²SCAN+rVV10 of a halide of Tl or Pb is typically about 10% too narrow.", "With spin–orbit coupling a gap in r²SCAN+rVV10 is usually too narrow, so it needn't be nearer the real one than the gap without."], "values": {"formation_energy_eV_per_atom": -1.292, "energy_above_hull_meV_per_atom": 32, "cohesive_energy_eV_per_atom": 3.01, "band_gap_eV": 2.84, "gap_is_direct": true, "least_direct_gap_eV": 2.84, "density_g_per_cm3": 5.67, "volume_Å3_per_atom": 34.24, "magnetic_order": "none", "formation_energy_with_spin_orbit_eV_per_atom": -1.223, "band_gap_with_spin_orbit_eV": 2.58, "least_direct_gap_with_spin_orbit_eV": 2.58, "dimensions_of_bonding": 3, "is_polar": false, "nearest_neighbours_Å": {"Tl–Cl": 3.19, "Rb–Cl": 3.24, "Tl–Br": 3.25}, "neighbours": {"Rb": "6 Cl (4 at 3.24 and 2 at 3.25 Å) [RbCl₆ octahedron]", "Tl1": "2 Cl at 3.19 Å and 4 Br (2 at 3.25 and 2 at 3.32 Å) [TlCl₂Br₄ octahedron]", "Tl2": "4 Cl (2 at 3.20 and 2 at 3.25 Å) and 2 Br at 3.29 Å [TlCl₄Br₂ octahedron]", "Br": "6 Tl (2 at 3.25, 2 at 3.29 and 2 at 3.32 Å)", "Cl1": "4 Tl at 3.20 Å and 2 Rb at 3.25 Å", "Cl2": "4 Tl (2 at 3.19 and 2 at 3.25 Å) and 2 Rb at 3.24 Å"}, "lowest_mixture_of_other_formulas": [{"formula": "TlBr", "space_group": "Pm-3m", "share_of_atoms": 0.4, "formation_energy_eV_per_atom": -0.954, "structure_is_from": "the Materials Project"}, {"formula": "TlCl", "space_group": "Pm-3m", "share_of_atoms": 0.4, "formation_energy_eV_per_atom": -1.214, "structure_is_from": "the Materials Project"}, {"formula": "RbCl", "space_group": "Pm-3m", "share_of_atoms": 0.2, "formation_energy_eV_per_atom": -2.282, "structure_is_from": "the Materials Project"}], "energy_above_that_mixture_meV_per_atom": 32}, "structure": {"cell": {"a": 4.583, "b": 6.498, "c": 22.998}, "sites": [["Rb", "2a", 0, 0, 0], ["Tl", "4i", 0, 0, 0.1957], ["Tl", "4i", 0, 0, 0.4029], ["Br", "4j", 0.5, 0, 0.3003], ["Cl", "2d", 0.5, 0, 0.5], ["Cl", "4j", 0.5, 0, 0.0994]], "relaxed_in": "r²SCAN+rVV10", "before_relaxation": {"source": "a calculated one, made by putting other elements into a structure from the Materials Project or the Crystallography Open Database and relaxing it with the learned potential PET-OMat", "space_group": "Immm", "cell": {"a": 4.691, "b": 6.655, "c": 23.625}, "sites": [["Rb", "2a", 0, 0, 0], ["Tl", "4i", 0, 0, 0.1963], ["Tl", "4i", 0, 0, 0.4025], ["Br", "4j", 0.5, 0, 0.3007], ["Cl", "2d", 0.5, 0, 0.5], ["Cl", "4j", 0.5, 0, 0.1002]]}}, "notes_on_the_results": {"notes": ["Through its 4 Br and 2 Cl, Tl1 shares edges with 11 Tl, and corners with 4 Tl (Tl–Br–Tl 177 to 179°). Through its 2 Br and 4 Cl, Tl2 shares edges with 8 Tl, and corners with 6 Tl (Tl–Cl/Br–Tl 178 to 180°). That count leaves out Rb.", "The RbCl in the mixture lies 5 meV per atom below its usual form, which is in space group Fm-3m (COD 9009736).", "No moments survive from a start with parallel spins.", "The band gap is direct, at a point near k = (0, 0.49, 0). Here k is in the reciprocal axes of the conventional cell."], "on_the_method": {"known_error": "On compounds with a large volume per atom in our tests, it missed measured formation enthalpies by 0.06 eV per atom and volumes by 1.7% on average. Its competing phases and elements may have used any of our builds. Put on one zero, their energies agreed within 0.13 meV per atom in nine of ten, but about one magnetic run in fifty ended in another state."}}, "run_times": {"relaxation_and_ground_state": ["Our DFT code, r²SCAN+rVV10 single point, 2 runs (10 atoms, 25 k-points): 6 s and 10 s (spin-polarised) on 4 vCPUs.", "Our DFT code, r²SCAN+rVV10 relaxation (10 atoms, 25 k-points, 6 steps): 16 s on 4 vCPUs (Intel Xeon).", "Our DFT code, r²SCAN+rVV10 relaxation (10 atoms, 120 k-points, 2 steps): 6 s on 16 vCPUs (AMD EPYC).", "Our DFT code, r²SCAN+rVV10 single point with band energies, 2 runs (10 atoms, 25 k-points): 6 s (bands at 52 k-points) and 10 s (bands at 49 k-points) on 16 vCPUs (Intel Xeon).", "Our DFT code, r²SCAN+rVV10 single point with band energies (10 atoms, 25 k-points, bands at 29 k-points): 23 s on 4 vCPUs (Intel Xeon).", "Our DFT code, r²SCAN+rVV10+SOC single point with band energies, 2 runs (10 atoms, 25 k-points): 8 s (bands at 12 k-points) and 13 s (with a search for the band edges over many further k-points) on 16 vCPUs.", "Together these used 15 vCPU-minutes."]}}